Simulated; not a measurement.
{"material": "amorphous SiO₂/largely crystalline HfO₂ with an oxide layer of 50% Lu and 50% Nd", "family": "dipole layers between amorphous silica and largely crystalline hafnia", "design": {"dopant": "Lu", "codopant": "Nd", "share": 50}, "added_cations_1e14_per_cm2": {"Lu": 3.63, "Nd": 3.63}, "method": "Learned potentials made this structure. NEP89 quenched the two films, and PET-MAD relaxed them, and then, with every mass set to 25 u, melted the middle of the stack at 5000 K, held it at 3200 K for 4.5 ps, cooled it to 1400 K in 9 ps and then to 100 K, and relaxed it. r²SCAN in our DFT code at 500 eV (PAW, Γ point, dipole correction) then relaxed it for up to 12 steps, towards 0.12 eV/Å. Atoms tagged 0 stayed where the potentials put them, and those tagged 2 moved as one body. The undoped stacks' and crystalline oxides' values were calculated beforehand in our DFT code, with the same PAW files. A threshold shift is the vacuum step of a blank, which is the same stack with a layer of HfO₂, less this stack's. The learned potential is poor for open 4f shells, so it melted La in place of Nd, and only the DFT relaxation tells the two apart. There Nd is trivalent, with its 4f electrons held in the core, so their levels are left out of the gap.", "check_against_measurements": "This method missed its check: for six elements, differences between mean shifts were 0.32 V off, where 0.25 was allowed and predicting no change gives 0.44. That supports a large change's direction, and not its size. The other quantities are unchecked. No measured shift was compared for Lu. No measured shift was compared for Nd.", "limits": "There is no silicon channel, gate metal or fixed charge, and the layer was put at the interface by hand. The potentials have no explicit long-range electrostatics. PET-MAD's energies favour large dipoles more than r²SCAN's do, so it probably exaggerates differences between layers. The slab's free faces can set its gap. The melt's height is fixed by an assumed volume for each oxide, which the added thickness mostly repeats.", "note": "This is one small glass. Its step scatters from glass to glass by 0.6 to 1.2 V, depending on the layer, so only the mean of many is a prediction. A state's shares are as our DFT code divides it among the atoms, and another division would give other shares.", "caution": "Some of these results are doubtful; see the notes after them.", "zero_of_the_shifts": "The blank only adds HfO₂ to HfO₂, which should shift nothing, yet its vacuum step lies 0.26 ± 0.05 V from that of the stack with no layer, for an unknown cause. So the zero of these shifts is unsure by about that much, and those from the blank were mostly more negative than the measured ones.", "threshold_shift_of_all_cells_V": {"mean": -0.295, "standard_error": 0.064, "cells": 128, "mean_from_the_stack_with_no_layer": -0.03}, "r2SCAN": {"vacuum_step_hafnia_less_silica_eV": -1.037, "slab_gap_eV": 3.67, "highest_filled_state_shares": {"O": 0.93, "Si": 0.01, "Hf": 0.03, "Lu": 0.01, "Nd": 0.02}, "lowest_empty_state_shares": {"O": 0.37, "Si": 0.0, "Hf": 0.56, "Lu": 0.0, "Nd": 0.06}, "threshold_shift_V": -0.229, "largest_force_left_eV_per_angstrom": 0.087, "dopants": {"Lu": {"effective_coordination_number": 5.69, "oxygen_bond_angstrom": 2.234, "share_of_its_oxygens_on_Si": 0.48, "share_of_its_oxygens_on_Hf": 0.56}, "Nd": {"effective_coordination_number": 5.24, "oxygen_bond_angstrom": 2.39, "share_of_its_oxygens_on_Si": 0.74, "share_of_its_oxygens_on_Hf": 0.37}}, "Si_O_Si_bridges": 37, "oxygens_on_one_Si": 22, "O_O_bonds": 0}, "structure_from_the_learned_potentials": {"cell_angstrom": [10.5, 10.5, 29.0], "elements": "O O Si O O O O O O Si Si O Si Si Si O O O Si O O O Si O O O Si Si O O Si O O O Si O Si O O Si O O O O O Si O Si O Si Si O O Si Si Si O O O O O Si O O O O Si Si O O O O Hf O O Hf Hf O O Hf O O O Hf O O O O O O O O O Hf O O O Hf Hf O O Hf O Hf O O Hf O Hf O Hf O O O Hf O Hf Hf O O O O O Hf Hf O Hf Hf Hf Hf O O O O O O Hf O O O O Hf O O O O O Lu O O O Nd O O Lu O O Lu Nd Lu O Nd O Nd", "tags": "01111011100000101111101111100001011011100010001001100011011011101101010121122121111122211211222211222111122221212111122222112112111111221122222211111111111111111111", "positions_angstrom": [[4.499, 5.243, 8.102], [0.071, 1.667, 12.333], [5.919, 4.772, 15.275], [9.322, 5.351, 15.608], [6.081, 6.317, 15.78], [5.368, 9.921, 7.931], [4.171, 0.782, 15.458], [9.534, 9.137, 12.176], [8.688, 3.343, 11.926], [0.792, 3.009, 8.752], [7.914, 2.068, 6.478], [8.447, 5.785, 8.611], [2.76, 0.124, 5.737], [0.438, 2.083, 5.967], [9.24, 6.071, 10.021], [2.792, 8.955, 5.324], [1.961, 3.11, 9.84], [9.881, 7.584, 10.036], [9.404, 2.065, 11.208], [10.328, 5.094, 10.615], [1.337, 9.162, 10.957], [0.823, 3.657, 5.583], [5.228, 7.697, 15.816], [5.952, 1.268, 9.903], [7.122, 8.732, 11.174], [6.042, 2.429, 12.305], [0.085, 1.608, 13.981], [3.788, 9.513, 8.125], [1.086, 4.467, 8.033], [6.609, 2.054, 5.473], [2.963, 7.455, 6.155], [5.812, 6.707, 9.875], [4.731, 3.863, 5.847], [5.92, 4.02, 10.175], [5.011, 5.324, 9.623], [4.02, 1.155, 5.319], [2.833, 3.836, 10.952], [3.473, 7.876, 11.796], [8.02, 6.171, 11.188], [8.201, 5.135, 7.154], [9.337, 1.757, 5.724], [6.716, 5.608, 6.585], [0.529, 7.19, 12.562], [8.079, 3.522, 7.182], [2.84, 0.066, 7.357], [6.01, 0.874, 8.347], [0.08, 3.127, 14.534], [5.057, 2.26, 6.005], [9.622, 5.495, 6.384], [8.069, 9.868, 11.958], [5.499, 2.51, 10.813], [3.342, 8.028, 7.632], [1.396, 0.926, 5.277], [5.08, 5.308, 6.572], [2.975, 9.277, 11.2], [0.033, 5.856, 16.468], [7.493, 1.018, 7.668], [3.296, 10.484, 12.204], [2.938, 5.331, 17.436], [1.676, 6.366, 6.172], [3.675, 5.202, 10.56], [6.677, 7.17, 11.199], [10.039, 2.47, 9.742], [4.261, 6.503, 5.774], [3.558, 9.599, 9.71], [8.44, 0.726, 11.1], [0.707, 5.04, 6.521], [0.122, 8.206, 11.344], [0.707, 1.94, 7.549], [1.378, 0.732, 14.435], [5.08, 1.998, 7.618], [3.908, 2.615, 11.087], [9.146, 4.7, 22.184], [5.76, 4.667, 20.164], [3.857, 7.285, 14.97], [3.895, 2.113, 23.289], [7.395, 2.114, 23.291], [3.933, 3.16, 18.768], [5.644, 6.062, 23.664], [2.552, 7.227, 16.799], [2.584, 10.081, 20.09], [5.487, 10.229, 20.064], [9.175, 10.157, 20.037], [9.396, 8.895, 18.02], [0.391, 8.837, 21.908], [9.148, 3.258, 23.713], [3.894, 8.836, 21.905], [1.941, 4.902, 19.978], [7.369, 8.711, 18.694], [3.899, 6.114, 21.706], [9.302, 7.424, 19.641], [2.59, 7.497, 18.91], [7.389, 8.835, 21.906], [9.139, 9.949, 22.191], [7.393, 6.116, 21.706], [9.14, 0.814, 23.664], [1.834, 2.13, 19.655], [0.186, 5.957, 19.516], [5.642, 9.952, 22.194], [7.399, 3.586, 21.898], [2.144, 3.255, 23.707], [0.075, 1.142, 19.358], [2.906, 2.618, 16.461], [4.956, 2.009, 16.887], [9.218, 4.717, 20.118], [0.395, 6.116, 21.704], [5.647, 4.702, 22.182], [5.644, 0.817, 23.67], [0.392, 7.359, 23.294], [8.77, 2.147, 19.341], [3.893, 7.36, 23.294], [0.184, 7.128, 17.552], [9.139, 8.504, 23.718], [7.476, 5.364, 18.383], [7.394, 3.715, 19.489], [0.259, 4.734, 17.696], [7.252, 6.923, 19.628], [0.393, 2.113, 23.288], [2.143, 6.06, 23.66], [3.897, 3.584, 21.896], [2.143, 0.814, 23.661], [0.391, 0.865, 21.704], [9.131, 8.81, 15.957], [7.372, 0.35, 19.303], [7.39, 7.36, 23.295], [1.877, 8.99, 16.083], [2.024, 3.519, 17.98], [2.143, 9.947, 22.189], [7.615, 10.274, 15.429], [4.034, 8.904, 19.166], [4.45, 8.031, 17.243], [6.276, 2.052, 18.766], [5.277, 7.371, 19.729], [0.5, 10.092, 18.156], [3.901, 0.865, 21.707], [2.143, 8.503, 23.717], [3.71, 1.415, 19.766], [8.294, 0.181, 17.505], [7.39, 0.866, 21.707], [0.395, 3.585, 21.894], [5.64, 8.507, 23.723], [2.147, 4.699, 22.182], [9.143, 6.062, 23.662], [5.646, 3.26, 23.709], [1.203, 6.31, 15.403], [5.922, 6.494, 12.459], [0.488, 2.091, 17.501], [3.926, 5.606, 19.385], [3.904, 0.375, 18.043], [6.155, 8.94, 15.511], [7.474, 10.128, 13.402], [0.36, 8.788, 14.467], [4.907, 4.592, 13.987], [9.337, 0.936, 14.782], [2.048, 0.574, 16.583], [2.266, 4.258, 12.405], [7.324, 4.207, 14.615], [6.888, 4.34, 12.588], [3.664, 1.672, 13.545], [3.822, 6.29, 13.028], [6.746, 1.522, 15.922], [8.824, 3.012, 16.199], [5.559, 3.876, 16.543], [0.005, 4.89, 12.94]]}, "structure_after_r2SCAN": {"cell_angstrom": [10.5, 10.5, 29.0], "elements": "O O Si O O O O O O Si Si O Si Si Si O O O Si O O O Si O O O Si Si O O Si O O O Si O Si O O Si O O O O O Si O Si O Si Si O O Si Si Si O O O O O Si O O O O Si Si O O O O Hf O O Hf Hf O O Hf O O O Hf O O O O O O O O O Hf O O O Hf Hf O O Hf O Hf O O Hf O Hf O Hf O O O Hf O Hf Hf O O O O O Hf Hf O Hf Hf Hf Hf O O O O O O Hf O O O O Hf O O O O O Lu O O O Nd O O Lu O O Lu Nd Lu O Nd O Nd", "tags": "01111011100000101111101111100001011011100010001001100011011011101101010121122121111122211211222211222111122221212111122222112112111111221122222211111111111111111111", "positions_angstrom": [[4.499, 5.243, 8.102], [0.203, 1.604, 12.144], [6.118, 4.744, 15.192], [9.648, 5.384, 15.132], [6.33, 6.28, 15.709], [5.368, 9.921, 7.931], [4.648, 0.728, 15.151], [9.546, 9.158, 12.05], [8.823, 3.348, 11.935], [0.792, 3.009, 8.752], [7.914, 2.068, 6.478], [8.447, 5.785, 8.611], [2.76, 0.124, 5.737], [0.438, 2.083, 5.967], [9.302, 6.098, 9.966], [2.792, 8.955, 5.324], [1.991, 3.088, 9.815], [9.953, 7.611, 9.901], [9.463, 2.073, 11.148], [10.389, 5.111, 10.526], [1.369, 9.245, 10.988], [0.823, 3.657, 5.583], [5.524, 7.68, 15.617], [5.971, 1.259, 9.899], [7.153, 8.764, 11.055], [6.121, 2.477, 12.259], [0.306, 1.59, 13.777], [3.788, 9.513, 8.125], [1.086, 4.467, 8.033], [6.609, 2.054, 5.473], [2.963, 7.455, 6.155], [5.872, 6.719, 9.803], [4.731, 3.863, 5.847], [5.982, 4.029, 10.113], [5.066, 5.337, 9.597], [4.02, 1.155, 5.319], [2.882, 3.833, 10.895], [3.432, 7.893, 11.831], [8.1, 6.221, 11.145], [8.201, 5.135, 7.154], [9.337, 1.757, 5.724], [6.716, 5.608, 6.585], [0.53, 7.196, 12.417], [8.079, 3.522, 7.182], [2.84, 0.066, 7.357], [6.01, 0.874, 8.347], [0.374, 3.103, 14.325], [5.057, 2.26, 6.005], [9.622, 5.495, 6.384], [8.102, 9.914, 11.812], [5.563, 2.533, 10.778], [3.342, 8.028, 7.632], [1.396, 0.926, 5.277], [5.08, 5.308, 6.572], [3.021, 9.314, 11.21], [0.368, 5.792, 16.038], [7.493, 1.018, 7.668], [3.414, 10.537, 12.146], [3.16, 5.231, 17.062], [1.676, 6.366, 6.172], [3.731, 5.206, 10.534], [6.738, 7.197, 11.122], [10.021, 2.518, 9.678], [4.261, 6.503, 5.774], [3.579, 9.572, 9.704], [8.482, 0.765, 10.957], [0.707, 5.04, 6.521], [0.146, 8.242, 11.224], [0.707, 1.94, 7.549], [1.591, 0.694, 14.223], [5.08, 1.998, 7.618], [3.974, 2.637, 11.043], [9.455, 4.543, 21.812], [6.09, 4.551, 19.792], [4.172, 7.27, 14.768], [4.204, 1.956, 22.918], [7.704, 1.957, 22.92], [4.174, 3.072, 18.421], [5.952, 5.905, 23.293], [2.82, 7.163, 16.492], [2.868, 9.952, 19.754], [5.784, 10.011, 19.725], [9.48, 9.99, 19.692], [9.681, 8.757, 17.664], [0.7, 8.68, 21.536], [9.456, 3.101, 23.342], [4.203, 8.679, 21.534], [2.221, 4.728, 19.603], [7.672, 8.513, 18.354], [4.207, 5.957, 21.334], [9.604, 7.241, 19.243], [2.847, 7.333, 18.622], [7.698, 8.678, 21.535], [9.448, 9.792, 21.82], [7.701, 5.959, 21.334], [9.449, 0.657, 23.292], [2.131, 1.967, 19.256], [0.5, 5.809, 19.131], [5.951, 9.795, 21.823], [7.708, 3.429, 21.526], [2.452, 3.098, 23.336], [0.355, 1.008, 19.012], [3.169, 2.485, 16.072], [5.276, 1.915, 16.628], [9.542, 4.556, 19.752], [0.704, 5.959, 21.333], [5.956, 4.545, 21.811], [5.952, 0.66, 23.299], [0.7, 7.202, 22.923], [9.026, 1.983, 18.973], [4.202, 7.203, 22.922], [0.53, 7.029, 17.148], [9.447, 8.347, 23.347], [7.854, 5.114, 17.976], [7.687, 3.524, 19.152], [0.5, 4.617, 17.233], [7.552, 6.703, 19.229], [0.702, 1.956, 22.916], [2.451, 5.903, 23.289], [4.206, 3.427, 21.524], [2.452, 0.656, 23.29], [0.699, 0.708, 21.333], [9.428, 8.781, 15.6], [7.65, 0.163, 19.005], [7.698, 7.203, 22.924], [2.161, 8.91, 15.739], [2.283, 3.392, 17.582], [2.451, 9.79, 21.818], [7.872, 10.297, 15.206], [4.305, 8.724, 18.912], [4.686, 8.035, 16.998], [6.445, 1.852, 18.612], [5.586, 7.162, 19.35], [0.792, 9.968, 17.817], [4.209, 0.708, 21.335], [2.451, 8.346, 23.345], [4.028, 1.307, 19.414], [8.573, 0.016, 17.241], [7.699, 0.709, 21.336], [0.704, 3.428, 21.522], [5.949, 8.35, 23.352], [2.455, 4.542, 21.811], [9.452, 5.905, 23.291], [5.954, 3.103, 23.337], [1.569, 6.221, 14.994], [5.974, 6.502, 12.361], [0.725, 1.982, 17.174], [4.224, 5.408, 18.992], [4.169, 0.276, 17.713], [6.491, 8.884, 15.334], [7.505, 10.252, 13.228], [0.629, 8.832, 14.144], [5.079, 4.582, 13.923], [9.548, 0.954, 14.568], [2.322, 0.422, 16.359], [2.34, 4.245, 12.356], [7.514, 4.196, 14.522], [7.008, 4.383, 12.506], [3.79, 1.755, 13.455], [3.87, 6.213, 12.931], [7.146, 1.587, 15.838], [9.146, 3.044, 15.927], [5.744, 3.845, 16.448], [0.124, 4.917, 12.828]]}, "notes_on_the_results": {"known_limit": "Where our DFT code holds a lanthanide's 4f shell in the core, it uses pslibrary's PAW files with an added f projector. That projector was set by agreement with VASP, so a repeat in VASP isn't wholly independent. "}, "run_times": ["melt and quench of 2 cells with the learned potential PET-MAD, 64 runs (164 atoms): 2,451 to 6,297 s each on 4 vCPUs (AMD EPYC, Intel Xeon).", "r²SCAN relaxation in our DFT code, 128 runs (164 atoms): 128 to 1,250 s each on 16 vCPUs (AMD EPYC, Intel Xeon).", "HSE06 single point in our DFT code, 4 runs (164 atoms): 422 to 1,020 s each on 16 vCPUs (AMD EPYC, Intel Xeon)."]}